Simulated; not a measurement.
{"formula": "BaEuMgSb2", "space_group": "Cmc2_1", "property": "electric field gradients and quadrupole couplings", "method": {"name": "r²SCAN+rVV10", "program": "dft", "known_error": "In our tests on 74 crystals, none a known magnet or with a U, 83 quadrupole couplings lay typically 10% from the measured ones, but small ones can be far off, and in four salts with nearly degenerate d orbitals Fe's Mössbauer splittings were mostly 1.6 to 3 times too large."}, "notes": ["The gradients are for atoms at rest. Vzz is the tensor's principal value of largest size. A coupling is the size of eQVzz/h, for the isotope's tabulated quadrupole moment Q (Stone, IAEA, INDC(NDS)-0833, 2021). A site's number counts its element's sites in the structure's order.", "Spin–orbit coupling is left out, which can move the gradients at and beside Eu and Sb. In our tests it moved some heavy elements' by next to nothing, and Bi's in Bi₂Se₃ by over half.", "We haven't compared a gradient at Eu with measurement, so the known error doesn't cover it.", "The gradients are those of the magnetic state, whose order, uneven filling of the orbitals or slight distortion can give a site a gradient or an asymmetry that the structure's symmetry forbids. Where it makes a site's atoms differ, the largest is given. An NQR line leaves out the hyperfine field of that order, which would split it.", "The remaining notes are on the crystal's structure and ground state.", "r²SCAN can make the volume of a compound of divalent Eu 5% too small."], "caution": "Some of these results are doubtful; see the notes after them.", "structure": {"cell": {"a": 4.847, "b": 18.646, "c": 7.536}, "sites": [["Ba", "4a", 0, 0.1996, 0], ["Eu", "4a", 0, 0.0205, 0.2868], ["Mg", "4a", 0, 0.4069, 0.1206], ["Sb", "4a", 0, 0.1639, 0.5281], ["Sb", "4a", 0, 0.4405, 0.504]], "relaxed_in": "r²SCAN+rVV10", "starting_structure": "a calculated one from the Open Quantum Materials Database"}, "values": {"sites": {"Ba": {"Vzz_1e21_V_per_m2": 4.94, "asymmetry": 0.55, "isotope": "137Ba", "quadrupole_coupling_size_MHz": 28.2, "highest_NQR_line_MHz": 14.8}, "Eu": {"Vzz_1e21_V_per_m2": 6.62, "asymmetry": 0.13, "isotope": "151Eu", "quadrupole_coupling_size_MHz": 144, "highest_NQR_line_MHz": 43.2}, "Mg": {"Vzz_1e21_V_per_m2": 0.82, "asymmetry": 0.95, "isotope": "25Mg", "quadrupole_coupling_size_MHz": 3.96, "highest_NQR_line_MHz": 1.06}, "Sb1": {"Vzz_1e21_V_per_m2": -9.55, "asymmetry": 0.24, "Vzz_axis": "at 81° to its shortest bond (to Mg)", "isotope": "121Sb", "quadrupole_coupling_size_MHz": 125, "highest_NQR_line_MHz": 37.2}, "Sb2": {"Vzz_1e21_V_per_m2": 9.72, "asymmetry": 0.52, "Vzz_axis": "at 43° to its shortest bond (to Mg)", "isotope": "121Sb", "quadrupole_coupling_size_MHz": 128, "highest_NQR_line_MHz": 36.6}}}, "ground_state": {"method": "r²SCAN+rVV10", "program": "dft", "energy_above_hull_meV_per_atom": 0, "magnetic_order": "ferromagnetic", "kind_of_order_is_decided_in_this_method": false}, "notes_on_the_results": {"notes": ["By Löwdin's projections, Sb1's p orbital along the axis of Vzz holds 1.45 electrons, and the two across it 1.42 each on average; Sb2's p orbital along the axis of Vzz holds 1.38 electrons, and the two across it 1.38 each on average. These counts move charge from anions to cations, so they compare only between sites with like neighbours, and to about 0.03 electron. In our tests an imbalance of under 0.2 electron followed the gradient poorly.", "At Ba, Eu and Mg, a coarser mesh of k-points may change the gradient by up to a quarter, or by 0.04 × 10²¹ V/m² where it is small.", "Where the asymmetry is near 1, Vzz's sign and axis say little.", "The remaining notes are on the crystal's structure and ground state.", "The magnetic order is undecided, since the lowest states are too close to rank with confidence.", "r²SCAN puts europium's filled 4f states too high, which often closes a gap, and then makes its magnetic order unreliable. In that functional the crystal's electrons nearly fill whole bands, so the real one may well be a semiconductor.", "Spin–orbit coupling takes the ground state's density of states at the Fermi level from 0.10 to 0.62 per eV per atom. So large a change may come from a sharp peak, and is then unreliable.", "r²SCAN+rVV10 can choose the wrong magnetic order in a metal."]}, "run_times": {"this_property": ["r²SCAN+rVV10 single point with electric field gradients, 2 runs (10 atoms, spin-polarised): 3.2 min (648 k-points) and 5.7 min (1,296 k-points) on 16 vCPUs (Intel Xeon).", "r²SCAN+rVV10 single point (10 atoms, 320 k-points, spin-polarised): 3.2 min on 16 vCPUs (Intel Xeon).", "Together these used 3.2 vCPU-hours."]}}